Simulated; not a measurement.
{"fragment": "C2H2", "formula": "C2H2", "face": "Mo(321)", "about": "Part of a network of reactions for the thermal atomic layer deposition of Mo on itself. The slab was cut from the crystal at rev-vdW-DF2's lattice (a = 3.149 Å), and is 8.2 Å thick, with its lowest 45% of atoms held. It has narrow (110) terraces, between close-packed steps. In rev-vdW-DF2's tests of this slab with Cl, CO and an adatom, a finer k-mesh than the energies' moved an energy of adsorption by up to 0.02 eV (0.9%), a wider cell (where the site was the same) by 0.010 eV (0.5%), and more held layers by 0.007 eV (0.4%), where the percentages are of those energies' mean size.", "method": "Plane-wave PAW DFT. rev-vdW-DF2 made the structures and vibrations, from starts that learned potentials proposed, and r²SCAN+rVV10, optB88-vdW and RPBE are single points on those structures. optB88-vdW is close kin to rev-vdW-DF2, so their agreement shows little, and RPBE has no dispersion, so it binds large fragments too weakly. A star marks what is adsorbed. Each fragment is alone in its cell on a clean face, where a film that grows is crowded and rough. Energies are electronic, with no zero-point energy unless they say so. The slab is Mo66, with its lowest 30 atoms held, in a cell of 1.11 nm² by 22.5 Å, with a dipole correction. Its k-mesh is 2×2 shifted for structures and 3×3 for energies, which are extrapolated from a Gaussian smearing of 0.2 eV. Each energy had a search for lower electronic states. rev-vdW-DF2's also tested for a magnet, and the other methods have spin only where it found one. Free molecules and solids were relaxed in rev-vdW-DF2 too, in cells and meshes of their own, and each method has one cutoff for them and the slab. Atoms count as bonded within 1.22 times the sum of their covalent radii plus 0.1 Å, and hollows of different stacking aren't told apart. Wavenumbers are with the slab held still, so by the reduced mass the stretch of a bond to one of its atoms is too low, by up to about half where that atom is much the lighter.", "search": "The learned potential PET-MAD relaxed 40 starts, which were made by docking it at random sites. It then tried 16 changes to the lowest. Another learned potential relaxed 96 more starts. DFT relaxed 2 of the proposed structures.", "known_errors": ["Against 9 binding energies of H, O and small molecules on Ru, Rh and Ir, derived from measurements, the mean absolute error was 0.33 eV (29% of the mean size) in rev-vdW-DF2, 0.49 (43%) in r²SCAN+rVV10, 0.33 (29%) in optB88-vdW and 0.29 (25%) in RPBE. In rev-vdW-DF2, all of them were too strong. RPBE's error is mostly that of NH₃ and two alkanes, which it binds too weakly or not at all. In rev-vdW-DF2, 7 differences between them of over 0.2 eV (0.61 on average) were 25% off, and 100% had the right sign. So rev-vdW-DF2 missed our pass mark (0.2 eV and 25%, with differences under 50% off and 85% right in sign). Trends between faces are barely tested. No measured case had a halogen, a precursor or a large ligand, or was on Mo or a compound.", "A random 75 early fragments were searched again, about three times as hard and from another seed. In rev-vdW-DF2 that found a state over 0.1 eV lower (3% of a mean formation energy) in 6 of them, by at most 0.8 eV. The larger ones among them had had about 50 to 65 starts on PET-MAD, where later ones have 112."], "adsorption_energy_eV": {"reaction": "C2H2(g) → C2H2*", "rev-vdW-DF2": -3.84, "r²SCAN+rVV10": -4.17, "optB88-vdW": -3.67, "RPBE": -3.15, "range": "1.02 eV, 28% of their mean size (0.50 eV without RPBE)", "signs": "agree"}, "formation_energy_eV": {"reaction": "2 CH4(g) → C2H2* + 3 H2(g)", "rev-vdW-DF2": 0.67, "r²SCAN+rVV10": 0.74, "optB88-vdW": 0.76, "RPBE": 1.38, "range": "0.71 eV, 80% of their mean size (0.09 eV without RPBE)", "signs": "agree"}, "desorption": {"about": "Whole, by detailed balance with an ideal gas, assuming that every collision sticks with no barrier, on 15 sites a nm². It may react sooner. The adsorbate's atoms vibrate harmonically on a rigid slab, with imaginary modes and those under 50 cm⁻¹ raised to that, which understates the entropy of what is loosely bound.", "°C": [200, 300, 400], "rev-vdW-DF2_zero_point_change_on_adsorbing_eV": 0.06, "free_energy_of_adsorption_at_10_Pa_eV": {"rev-vdW-DF2": [-2.6, -2.34, -2.09], "r²SCAN+rVV10": [-2.94, -2.68, -2.42], "optB88-vdW": [-2.44, -2.18, -1.92], "RPBE": [-1.92, -1.66, -1.4]}, "log10_rate_constant_per_s": {"rev-vdW-DF2": [-23.5, -16.4, -11.5], "r²SCAN+rVV10": [-27.1, -19.4, -14.0], "optB88-vdW": [-21.8, -15.0, -10.3], "RPBE": [-16.2, -10.4, -6.4], "range": [10.9, 9.0, 7.6], "range_without_RPBE": [5.3, 4.4, 3.7]}}, "in_rev-vdW-DF2": {"bonded": "C to 3 Mo (×2)", "bonds_to_the_slab_Å": {"C1–Mo(s)": [2.17, 2.29, 2.32], "C3–Mo(s)": [2.17, 2.3, 2.31]}, "own_bonds_Å": {"C1–H2": 1.1, "C1–C3": 1.43, "C3–H4": 1.1}, "bader_charge_e": -1.16, "bader_charges_e": {"C1": -0.65, "H2": 0.04, "C3": -0.61, "H4": 0.05}, "work_function_eV": {"clean": 4.45, "with_it": 4.27}, "d_band_centre_of_the_bonded_atoms_when_clean_eV": -0.18, "largest_move_of_a_slab_atom_Å": 0.09, "wavenumbers_cm-1": "297 307 341 423 456 677 820 897 1119 1131 2917 2947", "poses_and_their_eV_above_it_on_the_structures_mesh": [["C to 3 Mo (×2)", 0.0], ["C to 3 Mo; C to 4 Mo", 0.13]], "structure_Å": "C1 0.00 0.00 1.27; H2 -0.33 0.30 2.28; C3 0.25 -1.39 1.05; H4 0.13 -2.09 1.89; Mo(s) -1.11 -0.65 -0.66; Mo(s) -0.12 1.79 0.04; Mo(s) 1.91 -0.17 0.03; Mo(s) 0.92 -2.52 -0.68"}, "run_times": ["a search for a fragment's poses with the learned potential PET-MAD (70 atoms): 85 s on 16 vCPUs (AMD EPYC).", "relaxations with a learned potential, and not DFT (70 atoms): 13 s on one shared H100.", "rev-vdW-DF2 relaxation of a slab, 3 runs (66 to 70 atoms): 29 to 75 s each on 16 vCPUs (AMD EPYC, Intel Xeon).", "rev-vdW-DF2 single point on a slab, with a search for lower electronic states, 3 runs (66 to 70 atoms): 15 to 325 s each on 16 vCPUs (AMD EPYC).", "r²SCAN+rVV10 single point on a slab, with a search for lower electronic states, 2 runs (66 to 70 atoms): 109 to 248 s each on 16 vCPUs (AMD EPYC, Intel Xeon).", "optB88-vdW single point on a slab, with a search for lower electronic states, 2 runs (66 to 70 atoms): 31 to 160 s each on 16 vCPUs (AMD EPYC, Intel Xeon).", "RPBE single point on a slab, with a search for lower electronic states, 2 runs (66 to 70 atoms): 29 to 105 s each on 16 vCPUs (AMD EPYC, Intel Xeon).", "rev-vdW-DF2 force constants of an adsorbate by finite differences in the DFT code (70 atoms): 296 s on 16 vCPUs (AMD EPYC)."]}